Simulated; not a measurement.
{"formula": "KCu3Te2", "space_group": "C2/m", "property": "electronic permittivity and Born charges", "method": {"name": "HSE06 perturbation theory, with the ions held, on the structure from r²SCAN", "program": "dft", "known_error": "In our tests of HSE06 on 19 crystals without moments, the electronic permittivity was typically 2% from the measured one, and at worst 35% too low."}, "notes": ["The indices and the reflectance, at normal incidence, hold well below the gap and above the vibrations, and the polarisability is by Clausius and Mossotti's relation. A single permittivity is a mean over directions, and the single index and the reflectance follow from the mean electronic permittivity. The principal indices are listed lowest first, and the birefringence is their spread.", "Tensors have x along a and y in the plane of a and b, and a Born tensor is that of the atom at its site's listed position, with a row for each direction of the field. An element's sites are numbered in the structure's order.", "The structure's stability wasn't tested in HSE06.", "The values leave out spin–orbit coupling.", "The remaining notes are on the crystal's structure and ground state.", "r²SCAN puts Cu's and Ag's filled d levels too high, so such a compound's gap is typically 0.6 to 1.1 eV too narrow, and can close."], "caution": "Some of these results are doubtful; see the notes after them.", "values": {"electronic_permittivity": 7.05, "refractive_index": 2.66, "principal_refractive_indices": [2.418, 2.676, 2.854], "birefringence": 0.436, "reflectance_below_the_gap": 0.205, "electronic_polarisability_Å3_per_formula_unit": 22.6, "electronic_permittivity_tensor": [[7.15, 0, 0.14], [0, 8.15, 0], [0.14, 0, 5.86]], "born_charges_e": [{"site": "K", "mean": 1.42, "tensor": [[1.16, 0, 0.05], [0, 1.1, 0], [0.03, 0, 2.0]]}, {"site": "Cu1", "mean": 0.59, "tensor": [[0.3, 0, 0.42], [0, 1.1, 0], [0.25, 0, 0.38]]}, {"site": "Cu2", "mean": 0.78, "tensor": [[0.91, 0, -0.19], [0, 1.01, 0], [0.02, 0, 0.42]]}, {"site": "Cu3", "mean": 0.83, "tensor": [[0.95, 0, -0.08], [0, 1.04, 0], [-0.05, 0, 0.49]]}, {"site": "Te1", "mean": -1.89, "tensor": [[-1.64, 0, 0.05], [0, -2.47, 0], [-0.18, 0, -1.55]]}, {"site": "Te2", "mean": -1.73, "tensor": [[-1.68, 0, -0.25], [0, -1.77, 0], [-0.07, 0, -1.73]]}]}, "structure": {"cell": {"a": 16.455, "b": 4.233, "c": 8.694, "beta": 111.02}, "sites": [["K", "4i", 0.1312, 0, 0.0438], ["Cu", "4i", 0.0863, 0, 0.4147], ["Cu", "4i", 0.3004, 0, 0.5227], ["Cu", "4i", 0.4173, 0, 0.4094], ["Te", "4i", 0.2034, 0, 0.6993], ["Te", "4i", 0.4782, 0, 0.7513]], "relaxed_in": "r²SCAN", "starting_structure": "a measured one from the Crystallography Open Database"}, "ground_state": {"method": "r²SCAN", "program": "dft", "energy_above_hull_meV_per_atom": 20, "magnetic_order": "none"}, "notes_on_the_results": {"notes": ["Those differ slightly, which adds to the error of any difference between the runs, and can by itself fail a check.", "The field's first k-mesh was too coarse, so HSE06's response is from a finer one.", "Where the gap without exact exchange is narrow or closed, as it is here, HSE06's electronic permittivity can be far off."]}, "run_times": {"this_property": ["HSE06 single point (12 atoms, 36 k-points): 14 s on 16 vCPUs (AMD EPYC).", "HSE06 DFPT permittivity and Born charges with their ground state (12 atoms, 36 k-points): 19 min on 32 vCPUs (Intel Xeon).", "r²SCAN DFPT permittivity and Born charges with their ground state (12 atoms, 36 k-points): 2.5 min on 16 vCPUs (Intel Xeon).", "r²SCAN DFPT permittivity and Born charges with their ground state (12 atoms, 96 k-points, further k-points of its own for the field's response): 67 s on 16 vCPUs (AMD EPYC).", "HSE06 DFPT permittivity and Born charges with their ground state (12 atoms, 108 k-points, further k-points of its own for the field's response): 51 min on 32 vCPUs (Intel Xeon).", "Together these used 39 vCPU-hours."]}}